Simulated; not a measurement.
{"series": "Exchange of hydroxide, oxide or water for C₃H₄O₄, to give Si(IV) with 2 × malonate, at a net charge of q", "what_changes": "the net charge q, by protons", "about": "These values are gathered from the members' own records, and the series may have further members that aren't given here. A pair of members is compared in the methods that have both. The methods disagree on it if two put it in opposite orders, each by more than any stated margin, and it's otherwise too close to tell if one is within that margin. Signs are counted likewise. A percentage is null where the mean size is within the margin. Agreement between methods doesn't show that they're right.", "quantities": [{"quantity": "log₁₀ K of exchange, with 12 outer waters", "methods_and_checks": ["Single points in def2-TZVPD and SMD water, with any CCSD(T) in a local approximation (DLPNO) and near its basis limit, on B3LYP-D4's structures and vibrations of the lowest forms that a learned potential proposed, at 25 °C. Any CCSD(T) has ωB97M-V's outer waters. All methods share their arrangements, which scatter by about 6 kJ/mol a solute, so small differences between members may be chance. We found too few measured constants of this sort to check it. As a rough guide, this is the check of our binding constants. Against 553 binding constants that were measured, or follow from measured constants, ωB97M-V's values with 12 outer waters were 2.5 powers of ten off on average (50% of their mean size), with a mean error of +1.8."], "members": [{"member": "q = 0", "note": "[Si(C₃H₃O₄)(OH)₃(H₂O)] + C₃H₄O₄ ⇌ [Si(C₃H₂O₄)(C₃H₃O₄)(OH)(H₂O)₂] + H₂O.", "ωB97M-V": -1.5, "PBE0-D3(BJ)": -1.8, "r²SCAN-D4": -1.9}, {"member": "q = −1", "note": "[Si(C₃H₂O₄)(OH)₃]⁻ + C₃H₄O₄ ⇌ [Si(C₃H₂O₄)₂(OH)(H₂O)]⁻ + H₂O.", "ωB97M-V": 2.9, "PBE0-D3(BJ)": 1.7, "r²SCAN-D4": 1.2, "CCSD(T)": 2.0}, {"member": "q = −2", "note": "[Si(C₃H₂O₄)(OH)₄]²⁻ + C₃H₄O₄ ⇌ [Si(C₃H₂O₄)₂(OH)₂]²⁻ + 2 H₂O. Its record lists a doubt.", "ωB97M-V": 7.8, "PBE0-D3(BJ)": 6.6, "r²SCAN-D4": 5.9, "CCSD(T)": 7.2}], "agreement": {"margin": 0.5, "all methods": {"on_each_member's_sign": {"agree": 3, "disagree": 0}, "on_each_pair's_order": {"agree": 3, "disagree": 0}}, "PBE0-D3(BJ) against ωB97M-V": {"on_each_member's_sign": {"agree": 3, "disagree": 0}, "on_each_pair's_order": {"agree": 3, "disagree": 0}, "mean_difference": -0.9, "mean_absolute_difference_as_percent_of_the_mean_size": 22.1, "mean_absolute_difference_in_changes_between_members_as_percent_of_their_mean_size": 9.7}, "r²SCAN-D4 against ωB97M-V": {"on_each_member's_sign": {"agree": 3, "disagree": 0}, "on_each_pair's_order": {"agree": 3, "disagree": 0}, "mean_difference": -1.33, "mean_absolute_difference_as_percent_of_the_mean_size": 32.8, "mean_absolute_difference_in_changes_between_members_as_percent_of_their_mean_size": 16.1}, "CCSD(T) against ωB97M-V": {"on_each_member's_sign": {"agree": 2, "disagree": 0}, "on_each_pair's_order": {"agree": 1, "disagree": 0}, "mean_difference": -0.75, "mean_absolute_difference_as_percent_of_the_mean_size": 14.0, "mean_absolute_difference_in_changes_between_members_as_percent_of_their_mean_size": 6.1}}}, {"quantity": "log₁₀ K of exchange, with no outer waters", "methods_and_checks": ["Single points in def2-TZVPD and SMD water, with any CCSD(T) in a local approximation (DLPNO) and near its basis limit, on B3LYP-D4's structures and vibrations of the lowest forms that a learned potential proposed, at 25 °C. Each species' form was chosen by ωB97M-V, allowing for outer waters, and so needn't be its lowest without them, or in another method. We found too few measured constants of this sort to check it. As a rough guide, this is the check of our binding constants. Against 553 binding constants that were measured, or follow from measured constants, ωB97M-V's values with no outer waters were 9.3 powers of ten off on average (185% of their mean size), with a mean error of +9.3."], "members": [{"member": "q = 0", "note": "[Si(C₃H₃O₄)(OH)₃] + C₃H₄O₄ ⇌ [Si(C₃H₂O₄)(C₃H₃O₄)(OH)(H₂O)₂].", "ωB97M-V": -10.0, "PBE0-D3(BJ)": -9.6, "r²SCAN-D4": -8.7, "LC-ωPBE-D3(BJ)": -9.5, "CCSD(T)": -11.9}, {"member": "q = −1", "note": "[Si(C₃H₂O₄)(OH)₃]⁻ + C₃H₄O₄ ⇌ [Si(C₃H₂O₄)₂(OH)(H₂O)]⁻ + H₂O.", "ωB97M-V": 0.2, "PBE0-D3(BJ)": -0.2, "r²SCAN-D4": 0.0, "LC-ωPBE-D3(BJ)": 0.8, "CCSD(T)": -0.7}, {"member": "q = −2", "note": "[Si(C₃H₂O₄)(OH)₄]²⁻ + C₃H₄O₄ ⇌ [Si(C₃H₂O₄)₂(OH)₂]²⁻ + 2 H₂O. Its record lists a doubt.", "ωB97M-V": 6.6, "PBE0-D3(BJ)": 6.2, "r²SCAN-D4": 5.7, "LC-ωPBE-D3(BJ)": 8.0, "CCSD(T)": 6.0}], "agreement": {"margin": 0.5, "all methods": {"on_each_member's_sign": {"agree": 2, "disagree": 1}, "on_each_pair's_order": {"agree": 3, "disagree": 0}}, "PBE0-D3(BJ) against ωB97M-V": {"on_each_member's_sign": {"agree": 2, "disagree": 0, "too_close_to_tell": 1}, "on_each_pair's_order": {"agree": 3, "disagree": 0}, "mean_difference": -0.133, "mean_absolute_difference_as_percent_of_the_mean_size": 7.1, "mean_absolute_difference_in_changes_between_members_as_percent_of_their_mean_size": 4.8}, "r²SCAN-D4 against ωB97M-V": {"on_each_member's_sign": {"agree": 2, "disagree": 0, "too_close_to_tell": 1}, "on_each_pair's_order": {"agree": 3, "disagree": 0}, "mean_difference": 0.0667, "mean_absolute_difference_as_percent_of_the_mean_size": 14.3, "mean_absolute_difference_in_changes_between_members_as_percent_of_their_mean_size": 13.3}, "LC-ωPBE-D3(BJ) against ωB97M-V": {"on_each_member's_sign": {"agree": 2, "disagree": 0, "too_close_to_tell": 1}, "on_each_pair's_order": {"agree": 3, "disagree": 0}, "mean_difference": 0.833, "mean_absolute_difference_as_percent_of_the_mean_size": 14.9, "mean_absolute_difference_in_changes_between_members_as_percent_of_their_mean_size": 5.4}, "CCSD(T) against ωB97M-V": {"on_each_member's_sign": {"agree": 2, "disagree": 0, "too_close_to_tell": 1}, "on_each_pair's_order": {"agree": 3, "disagree": 0}, "mean_difference": -1.13, "mean_absolute_difference_as_percent_of_the_mean_size": 20.2, "mean_absolute_difference_in_changes_between_members_as_percent_of_their_mean_size": 7.8}}}, {"quantity": "the product's shortest bond from the centre to that ligand, in Å", "methods_and_checks": ["B3LYP-D4 in C-PCM water, with no outer waters. Each species' form was chosen by ωB97M-V, allowing for outer waters, and so needn't be its lowest without them, or in another method."], "members": [{"member": "q = 0", "note": "In [Si(C₃H₂O₄)(C₃H₃O₄)(OH)(H₂O)₂].", "B3LYP-D4": 1.75}, {"member": "q = −1", "note": "In [Si(C₃H₂O₄)₂(OH)(H₂O)]⁻.", "B3LYP-D4": 1.768}, {"member": "q = −2", "note": "In [Si(C₃H₂O₄)₂(OH)₂]²⁻.", "B3LYP-D4": 1.819}]}]}